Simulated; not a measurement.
{"formula": "Li4GeO4", "space_group": "Cmcm", "property": "point defect", "of": {"defect": "Al on Ge's site"}, "method": {"name": "HSE06 supercell at one k-point, with the atoms held where r²SCAN left them after a search in PBEsol, and corrected for its size", "program": "VASP 6.6.1, with our DFT code for the band gap and the permittivities, and pydefect 0.10.1 for the correction", "known_error": "Only two deep acceptors' levels were checked, which were 0.06 and 0.13 eV deeper than measured; it binds localised holes less deeply than our study in r²SCAN, by up to 2 eV in the widest gaps."}, "notes": ["Charges from +1 to −1 were calculated, in a supercell of 72 atoms whose images lie 9.5 Å apart. There, at one mean-value k-point, away from Γ, VASP relaxed nine defect structures with PBEsol, and then, with r²SCAN, the best at each charge that the defect held. A relaxation stops, often at its first step in the second functional, once it is predicted to gain under 4 meV more in the first or 8 meV in the second, and that gain is counted. One that runs out of steps may have up to 50 meV left. The size correction (after Kumagai and Oba) uses a static permittivity of 6.5 to 7.4 by axis.", "Only the nearest neighbours are listed, so longer bonds may be left out.", "The remaining notes are on the crystal's structure and ground state.", "The gap in r²SCAN is typically 20 to 30% too narrow, by our tests."], "caution": "Some of these results are doubtful; see the notes after them.", "values": {"host_band_gap_eV": 6.19, "stable_charges": [0, -1], "further_charges_may_be_stable": true, "transition_levels": [{"charges": "0/-1", "above_valence_band_eV": 1.4, "below_conduction_band_eV": 4.8}]}, "structure": {"cell": {"a": 7.754, "b": 7.307, "c": 6.038}, "sites": [["Li", "8e", 0.1612, 0, 0], ["Li", "8g", 0.1474, 0.2721, 0.25], ["Ge", "4c", 0, 0.6601, 0.25], ["O", "8f", 0, 0.2042, 0.5067], ["O", "8g", 0.1951, 0.5366, 0.25]], "relaxed_in": "r²SCAN", "starting_structure": "a measured one from the Crystallography Open Database"}, "ground_state": {"method": "r²SCAN", "program": "our DFT code", "energy_above_hull_meV_per_atom": 0, "magnetic_order": "none"}, "notes_on_the_results": {"notes": ["VASP then ran HSE06 on two of the defect's structures and on the perfect cell, with the atoms held. Those are the states that were stable in r²SCAN or might become so, and the hybrid hasn't tested any other charge. The valence-band top is the perfect cell's highest level, moved by r²SCAN's step from its k-point to the true top, and the gap of 6.2 eV is HSE06's by our DFT code.", "As the Fermi level rises through the gap, the defect's charge goes from 0 to −1. (0/−1) lies 1.40 eV above the valence-band top and 4.80 eV below the conduction-band bottom. No positive state was found to be stable in the gap (but no starting structure put a second hole into the first one's distortion).", "Counting from the valence-band top, the study from r²SCAN's energies, in the same gap, has (0/−1) at 2.37 eV. That study's energy at a charge of 0 isn't plain r²SCAN's, whose self-interaction tends to spread a carrier. The trapped hole's energy is taken from its orbital, as calculated in the same structure without that carrier.", "At a charge of −1, it has 4 O at 1.77 Å, where Ge had 4 O at 1.77 Å. At a charge of 0, with one unpaired electron and 71% of the atoms' spin on one O, it has 4 O at 1.73 to 1.83 Å, where Ge had 4 O at 1.77 Å.", "With self-interaction taken out, the study in r²SCAN traps a hole 2.37 eV from the valence-band top, at a charge of 0. Methods can differ by half an eV or more on such a carrier, even on one structure.", "HSE06 often makes so wide a gap too narrow, by a few tenths of an eV or, in the widest, by over 2 eV, so levels may lie further from one edge or both than is given, and one just inside the true gap may be missed.", "The remaining notes are on the crystal's structure and ground state.", "Learned potentials relaxed some other structures of this formula and put them higher, and DFT didn't calculate them, so one may still be lower."]}, "run_times": {"this_property": ["Our DFT code, r²SCAN single point (18 atoms, 60 k-points): 8 s on 4 vCPUs (Intel Xeon 6975P-C).", "Our DFT code, HSE06 single point (18 atoms, 32 k-points): 9 s on 16 vCPUs (AMD EPYC 9R45).", "Our DFT code, r²SCAN single point with band energies (18 atoms, 108 k-points, bands at 4 k-points): 9 s on 4 vCPUs (Intel Xeon 6975P-C).", "Our DFT code, r²SCAN DFPT Γ-point phonons, permittivity and Born charges with their ground state (18 atoms, 60 k-points, further k-points of its own for the field's response): 24 s on 16 vCPUs (AMD EPYC).", "pydefect, finite-size charge corrections, 17 runs: 2 to 4 s each on 4 vCPUs, summing to 41 s.", "Its runs, timed or not, include those on the perfect crystal, and the semilocal search for the defect's structures."]}}